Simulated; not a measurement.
{"formula": "Co3Pd", "space_group": "P6_3/mmc", "property": "orbital make-up of the electronic states", "method": {"name": "r²SCAN, with Löwdin's projections of the states", "program": "our DFT code", "known_error": "In our tests on 61 crystals, our DFT code and VASP agreed within 0.05 eV on a centre and 1 point on a share nine times in ten, but another choice of orbitals often changes a share by 10 to 60% of itself, and typically moves a centre by 0.1 eV, or by 0.3 for an early metal's d and 0.7 for a metal's p."}, "notes": ["Our DFT code projects the states on free atoms' orbitals, made orthogonal by Löwdin's method, and our own script averages over energy, so counts and shares are approximate.", "A shell's centre is the mean energy of the middle 80% of its filled states, over all its element's atoms, and its marks are the means around their 10% and 90% points. Its count includes its share of the bonds, so a formally empty shell has one too.", "Energies are from the Fermi level, and states are counted down to −12 eV. A shell may have gaps between its marks, so its centre is a mean and needn't be a level. Weight in a distant band can pull a mark far out, and the centre too.", "Densities of states are of both spins, and are converged to about 5%, except beside narrow peaks and in dips. Those at the Fermi level are averaged over about 0.1 eV, so beside a steep edge they take in its tail.", "The rest of the states lies in shells that aren't named, such as most elements' outer s, or in no orbital, as between the atoms. Most metals' empty p shells aren't projected on, so their neighbours' counts and shares take in part of that weight.", "The remaining notes are on the crystal's structure and ground state.", "r²SCAN puts the magnetic metals Cr, Fe and Co too low in energy beside many of their compounds, so one that has been made can seem unstable, most of all where that element is among its competing phases.", "r²SCAN can give a metal moments that are too large, or that the real one lacks, and can choose the wrong order."], "caution": "The crystal's structure or ground state is in some doubt; see the notes after the results.", "values": {"filled_shells": {"Co 3d": {"electrons_per_atom": 7.7, "centre_eV": -2.76, "lower_mark_eV": -5.0, "upper_mark_eV": -0.9}, "Pd 4d": {"electrons_per_atom": 9.3, "centre_eV": -3.73, "lower_mark_eV": -5.6, "upper_mark_eV": -1.5}}, "states_at_the_fermi_level_per_eV_per_atom": 0.44, "mean_states_per_eV_per_atom_in_ranges_from_the_fermi_level": {"−1.5 to 0 eV": 1.08, "−0.3 to 0 eV": 0.73, "0 to 0.3 eV": 0.5, "0 to 1.5 eV": 1.08}, "shares_at_the_fermi_level_percent": {"Co 3d": 69, "Pd 4d": 6, "the rest": 26}, "states_at_the_fermi_level_per_eV_per_atom_of_its_element": {"Co 3d": 0.41, "Pd 4d": 0.1}}, "structure": {"cell": {"a": 5.172, "c": 4.106}, "sites": [["Co", "6h", 0.8434, 0.6868, 0.25], ["Pd", "2c", "1/3", "2/3", 0.25]], "relaxed_in": "r²SCAN", "starting_structure": "a calculated one from the Open Quantum Materials Database"}, "ground_state": {"method": "r²SCAN", "program": "our DFT code", "energy_above_hull_meV_per_atom": 24, "magnetic_order": "ferromagnetic"}, "notes_on_the_results": {"notes": ["Within 1.5 eV of the Fermi level the density of states, per eV and atom and averaged over about 0.1 eV, is highest (2.17) at +1.05 eV. It stays above half of that from +0.63 to +1.28 eV. Within 1.5 eV of the Fermi level it is lowest (0.40) at the upper end of that range.", "The remaining notes are on the crystal's structure and ground state.", "Learned potentials relaxed some other structures of this formula and put them higher, and DFT didn't calculate them, so one may still be lower."]}, "run_times": {"this_property": ["Our DFT code, r²SCAN single point with density of states (8 atoms, 576 k-points, 3,600-point k-mesh for the density of states, spin-polarised): 30 s on 16 vCPUs (AMD EPYC)."]}}